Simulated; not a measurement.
{"material": "P6/mmm NbB₂(10-11) on P6₃/mmc Cd(0001)", "family": "joints between two conductors", "design": {"substrate": "Cd", "film": "NbB2", "fit": 1}, "method": "One abrupt interface between two stoichiometric slabs in vacuum, at 0 K, with the film strained to the substrate. Indices are on the axes of each space group's standard setting. Each crystal was relaxed beforehand in r²SCAN+rVV10 in VASP. The learned potential PET-MAD ranked its faces and endings, and with D3 chose the arrangement, and but for magnetic metals and some other magnets set the film's thinning and inner displacements and each slab's far face, which DFT holds as they are. r²SCAN+rVV10 in our DFT code (PAW, 480 eV, dipole correction) relaxed up to 6 Å on each side of the interface, and the same atoms of each slab alone, for up to three pairs of endings. The values are those of the pair with the highest work of separation less the cost of its two cuts, which is the potential's less what the bare slabs gain in DFT.", "check_against_measurements": {"summary": "The works were compared with published values for 30 pairs. The 6 pairs of solid elements, whose values rest on estimated surface energies, were 0.27 J/m² off (root mean square), but the 24 of a metal on a carbide, nitride or boride, mostly measured as liquid drops and then raised by 28% (the median by which the solid metals' calculated surface energies exceed their liquids' measured surface tensions), were 1.3 J/m² too high on average, and their differences hardly beat predicting none (1.15 against 1.26 J/m²). The work functions of 41 faces, nearly all of elements, were 0.31 eV off, and 0.11 eV too low on average. Works between other compounds, and the distance, are unchecked. About a fifth of the library was added after this comparison: most of its magnets, ordered alloys and semimetals, every crystal of over 24 atoms, and those with Pr, Nd or a noble gas.", "properties": {"work of separation": {"bar": "missed, with an error in a change of 1.18 J/m², against a bar of 0.45 and 1.44 for predicting no change", "least_change_taken_as_resolved": "1.45 J/m²"}, "contact potential": {"bar": "missed, with an error in a change of 0.41 eV, against a bar of 0.30 and 0.82 for predicting no change", "least_change_taken_as_resolved": "0.45 eV"}}}, "warnings": ["Nothing tests how far the two crystals would react in time, or whether this interface could be grown. Other faces, endings or oxygen contents can give very different values."], "substrate": {"formula": "Cd", "space_group": "P6_3/mmc", "lattice_lengths_A": [2.981, 2.981, 5.549], "face": "(0001)", "cells_in_the_ending": 1, "outer_planes_before_relaxing": "Cd, Cd at 2.8 Å", "bare_work_function_eV": 3.93}, "film": {"formula": "NbB2", "space_group": "P6/mmm", "lattice_lengths_A": [3.098, 3.098, 3.32], "face": "(10-11)", "cells_in_the_ending": 1, "outer_planes_before_relaxing": "B, Nb at 0.3 Å, B at 0.7 Å, B at 2.1 Å", "on_the_relaxed_bare_face": "each element's outermost atom lies at a depth of 0.0 Å for B and 0.4 Å for Nb", "note": "The lattice lengths are the unstrained crystal's, and the bare levels the strained film's.", "bare_work_function_eV": 4.41}, "fit": "3 cells of NbB₂(10-11) on 5 of Cd(0001), with [1-210] along [11-20], in 38.5 Å² and 79 atoms; the film is strained by +0.8% and −3.8% in the plane and +0.9% along its normal", "values": {"work_of_separation_J_per_m2": 1.41, "shortest_distance_across_A": 2.5, "contact_potential_eV": 0.48}, "standard_errors": {}, "definitions": {"work_of_separation_J_per_m2": "The energy to part the interface into two relaxed slabs, with the film still strained.", "shortest_distance_across_A": "The shortest distance between an atom of the substrate and one of the film.", "contact_potential_eV": "The film's work function less the substrate's, on the bare faces that join."}, "search": ["the learned potential PET-MAD, with D3's dispersion, relaxed 32 placings, and has a work of separation of 1.75 J/m² for this one", "Cd ends, before relaxing and in one cell of its face, in Cd, Cd at 2.8 Å", "NbB₂ ends, before relaxing and in one cell of its face, in B, Nb at 0.3 Å, B at 0.7 Å, B at 2.1 Å"], "other_endings": [], "bonding": "shortest distance across 2.50 Å (B–Cd, the film's atom first); contacts within 1.17 times their covalent radii and 0.7 Å of both atoms' shortest: B–Cd 5.2 per nm² at 2.50–2.51 Å, Nb–Cd 15.6 per nm² at 3.08–3.23 Å", "structure": {"cell_A": [[2.981, 0.0, 0.0], [-1.49, 12.908, 0.0], [0.0, 0.0, 38.4]], "symbols": "Cd Cd Cd Cd Cd Cd Cd Cd Cd Cd Cd Cd Cd Cd Cd Cd Cd Cd Cd Cd Cd Cd Cd Cd Cd B Nb B B Nb B B Nb B B Nb B B Nb B B Nb B B Nb B B Nb B B Nb B B Nb B B Nb B B Nb B B Nb B B Nb B B Nb B B Nb B B Nb B B Nb B", "substrate_atoms": 25, "positions_from_the_learned_potential_A": [[1.49, 0.86, 7.03], [-0.0, 1.72, 9.84], [1.49, 0.86, 12.56], [0.0, 1.72, 15.26], [1.48, 0.96, 17.97], [-0.0, 3.44, 7.03], [1.49, 4.3, 9.84], [-0.0, 3.44, 12.56], [1.5, 4.25, 15.28], [0.05, 3.64, 18.08], [1.49, 6.02, 7.03], [-0.0, 6.89, 9.84], [1.49, 6.02, 12.56], [0.0, 6.9, 15.11], [1.52, 6.14, 17.61], [-0.0, 8.6, 7.03], [1.49, 9.47, 9.84], [-0.0, 8.61, 12.56], [1.48, 9.5, 15.28], [-0.01, 8.64, 17.94], [1.49, 11.19, 7.03], [-0.0, 12.05, 9.84], [1.49, 11.19, 12.56], [-0.01, 12.06, 15.44], [1.45, 11.18, 18.03], [-0.06, 8.31, 31.37], [1.43, 10.1, 30.98], [1.43, 7.68, 30.94], [1.42, 6.58, 29.32], [-0.07, 8.42, 28.97], [-0.07, 6.0, 28.63], [1.42, 9.18, 27.22], [1.43, 6.75, 26.87], [-0.07, 8.64, 26.52], [-0.06, 7.51, 25.11], [1.43, 9.4, 24.77], [1.43, 6.97, 24.42], [-0.06, 10.15, 23.01], [-0.06, 7.73, 22.67], [1.43, 9.58, 22.32], [1.43, 8.46, 20.83], [-0.06, 10.33, 20.63], [-0.06, 7.88, 20.28], [1.43, 4.01, 31.37], [-0.06, 5.8, 30.98], [-0.06, 3.37, 30.94], [-0.07, 2.28, 29.32], [1.43, 4.12, 28.97], [1.42, 1.7, 28.63], [-0.07, 4.88, 27.22], [-0.06, 2.45, 26.87], [1.43, 4.34, 26.52], [1.43, 3.21, 25.11], [-0.06, 5.1, 24.76], [-0.07, 2.67, 24.41], [1.42, 5.85, 23.02], [1.43, 3.43, 22.66], [-0.07, 5.28, 22.32], [-0.07, 4.17, 20.8], [1.42, 6.03, 20.65], [1.43, 3.59, 20.28], [1.43, 12.62, 31.37], [1.43, 1.5, 30.98], [-0.06, 11.98, 30.94], [-0.07, 10.88, 29.32], [1.43, 12.73, 28.97], [1.42, 10.31, 28.63], [1.42, 0.58, 27.22], [-0.06, 11.06, 26.87], [2.92, 0.04, 26.52], [1.43, 11.81, 25.11], [1.43, 0.8, 24.76], [-0.07, 11.27, 24.41], [-0.06, 1.55, 23.0], [1.43, 12.03, 22.66], [1.43, 0.98, 22.3], [-0.06, 12.77, 20.8], [-0.06, 1.73, 20.6], [1.43, 12.19, 20.27]], "relaxed_positions_A": [[1.49, 0.86, 7.03], [-0.0, 1.72, 9.84], [1.49, 0.86, 12.56], [0.0, 1.72, 15.23], [1.47, 0.92, 17.96], [-0.0, 3.44, 7.03], [1.49, 4.3, 9.84], [0.0, 3.44, 12.56], [1.5, 4.27, 15.19], [0.01, 3.6, 18.01], [1.49, 6.02, 7.03], [-0.0, 6.89, 9.84], [1.49, 6.02, 12.56], [-0.01, 6.92, 15.11], [1.49, 6.11, 17.59], [-0.0, 8.6, 7.03], [1.49, 9.47, 9.84], [0.0, 8.61, 12.56], [1.48, 9.5, 15.23], [-0.02, 8.6, 17.88], [1.49, 11.19, 7.03], [-0.0, 12.05, 9.84], [1.49, 11.19, 12.56], [-0.01, 12.06, 15.36], [1.46, 11.16, 17.99], [-0.06, 8.34, 31.39], [1.43, 10.13, 31.0], [1.43, 7.71, 30.96], [1.43, 6.61, 29.34], [-0.06, 8.45, 28.99], [-0.06, 6.03, 28.64], [1.43, 9.21, 27.24], [1.43, 6.78, 26.89], [-0.06, 8.67, 26.54], [-0.06, 7.54, 25.13], [1.43, 9.42, 24.8], [1.43, 6.98, 24.44], [-0.06, 10.15, 23.02], [-0.06, 7.72, 22.7], [1.43, 9.58, 22.34], [1.43, 8.45, 20.82], [-0.06, 10.3, 20.64], [-0.06, 7.87, 20.29], [1.43, 4.04, 31.39], [-0.06, 5.83, 31.0], [-0.06, 3.4, 30.96], [-0.06, 2.3, 29.34], [1.43, 4.15, 28.99], [1.43, 1.73, 28.64], [-0.06, 4.91, 27.24], [-0.06, 2.48, 26.89], [1.43, 4.37, 26.54], [1.43, 3.23, 25.13], [-0.06, 5.11, 24.8], [-0.06, 2.68, 24.43], [1.43, 5.85, 23.03], [1.43, 3.42, 22.69], [-0.06, 5.28, 22.33], [-0.06, 4.17, 20.79], [1.43, 6.02, 20.67], [1.43, 3.57, 20.28], [1.43, 12.65, 31.39], [1.43, 1.53, 31.0], [-0.06, 12.01, 30.96], [-0.06, 10.91, 29.34], [1.43, 12.76, 28.99], [1.43, 10.34, 28.64], [1.43, 0.6, 27.24], [-0.06, 11.08, 26.89], [2.92, 0.07, 26.54], [1.43, 11.84, 25.13], [1.43, 0.81, 24.79], [-0.06, 11.29, 24.43], [-0.06, 1.55, 23.01], [1.43, 12.02, 22.68], [1.43, 0.97, 22.31], [-0.06, 12.75, 20.8], [-0.06, 1.71, 20.62], [1.43, 12.16, 20.27]], "largest_force_eV_per_A": 0.021}, "run_times": ["structure search with the learned potential PET-MAD and D3 (79 atoms): 92 s on 16 vCPUs (AMD EPYC).", "r²SCAN+rVV10 relaxation of a slab in our DFT code, 3 runs (25 to 79 atoms): 68 to 209 s each on 16 vCPUs (Intel Xeon).", "r²SCAN+rVV10 single point of a slab in our DFT code, 3 runs (25 to 79 atoms): 48 to 140 s each on 16 vCPUs (Intel Xeon)."]}